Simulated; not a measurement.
{"formula": "BaIn11Ga", "space_group": "C2/m", "property": "electric field gradients and quadrupole couplings", "method": {"name": "r²SCAN", "program": "dft", "known_error": "In our tests on 74 crystals, 83 quadrupole couplings of various elements lay typically 10% from the measured ones, and within 25% four times in five, though small ones can be far off."}, "notes": ["The gradients are for atoms at rest. Vzz is the tensor's principal value of largest size. A coupling is the size of eQVzz/h, for the isotope's tabulated quadrupole moment Q (Stone, IAEA, INDC(NDS)-0833, 2021). A site's number counts its element's sites in the structure's order.", "Spin–orbit coupling is left out, which can move the gradients at and beside In. In our tests it moved some heavy elements' by next to nothing, and Bi's in Bi₂Se₃ by over half."], "caution": "Some of these results are doubtful; see the notes after them.", "structure": {"cell": {"a": 6.241, "b": 14.167, "c": 8.391, "beta": 105.17}, "sites": [["Ba", "2a", 0, 0, 0], ["In", "2c", 0, 0, 0.5], ["In", "4e", 0.25, 0.25, 0], ["In", "8j", 0.1081, 0.3923, 0.2273], ["In", "8j", 0.1967, 0.1747, 0.3614], ["Ga", "2d", 0, 0.5, 0.5]], "relaxed_in": "r²SCAN", "starting_structure": "a calculated one from the Alexandria database"}, "values": {"sites": {"Ba": {"Vzz_1e21_V_per_m2": 3.85, "asymmetry": 0.35, "isotope": "137Ba", "quadrupole_coupling_size_MHz": 21.9, "highest_NQR_line_MHz": 11.2}, "In1": {"Vzz_1e21_V_per_m2": 2.64, "asymmetry": 0.53, "isotope": "115In", "quadrupole_coupling_size_MHz": 49.2, "highest_NQR_line_MHz": 8.01}, "In2": {"Vzz_1e21_V_per_m2": 6.66, "asymmetry": 0.42, "isotope": "115In", "quadrupole_coupling_size_MHz": 124, "highest_NQR_line_MHz": 20.4}, "In3": {"Vzz_1e21_V_per_m2": 6.42, "asymmetry": 0.29, "isotope": "115In", "quadrupole_coupling_size_MHz": 120, "highest_NQR_line_MHz": 19.8}, "In4": {"Vzz_1e21_V_per_m2": 6.67, "asymmetry": 0.94, "isotope": "115In", "quadrupole_coupling_size_MHz": 125, "highest_NQR_line_MHz": 19.2}, "Ga": {"Vzz_1e21_V_per_m2": 3.14, "asymmetry": 0.12, "Vzz_axis": "at 85° to its shortest bond (to In)", "isotope": "69Ga", "quadrupole_coupling_size_MHz": 13.0, "highest_NQR_line_MHz": 6.5}}}, "ground_state": {"method": "r²SCAN", "program": "dft", "energy_above_hull_meV_per_atom": 61, "magnetic_order": "none"}, "notes_on_the_results": {"notes": ["By Löwdin's projections, Ga's p orbital along the axis of Vzz holds 0.59 electrons, and the two across it 0.65 each on average. These counts move charge from anions to cations, so they compare only between sites with like neighbours, and to about 0.03 electron. In our tests an imbalance of under 0.2 electron followed the gradient poorly.", "At Ba, In1, In2, In3 and In4, a coarser mesh of k-points may change the gradient by up to a quarter, or by 0.04 × 10²¹ V/m² where it is small.", "Where the asymmetry is near 1, Vzz's sign and axis say little."]}, "run_times": {"this_property": ["r²SCAN single point with electric field gradients, 2 runs (13 atoms): 20 s (560 k-points) and 26 s (288 k-points) on 16 vCPUs.", "r²SCAN single point (13 atoms, 288 k-points): 34 s on 16 vCPUs (AMD EPYC).", "Together these used 21 vCPU-minutes."]}}